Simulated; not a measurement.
{"formula": "La6MgGa", "space_group": "I4/mmm", "property": "relaxed structure and formation energy", "method": {"name": "r²SCAN", "program": "dft", "known_error": "On alloys and other crystals with few anions or none in our tests, it missed measured formation enthalpies by 0.05 eV per atom and volumes by 1.5% on average. Its competing phases and elements may have used any of our builds. Put on one zero, their energies agreed within 0.13 meV per atom in nine of ten, but about one magnetic run in fifty ended in another state."}, "notes": ["DFT took every step of the relaxation. No distortion of lower symmetry was looked for, except any that an order of spins or orbitals brings, so the crystal may be unstable against one.", "The hull is built from a list of measured and predicted phases of these elements, in the same method. Most of those were relaxed by a learned potential and then loosely by DFT, which in a few left the potential's cell as it was.", "The states at the Fermi level are averaged over about 0.1 eV.", "A label such as La1 counts that element's sites, in the structure's order.", "The formation energy is relative to double hcp La, hcp Mg and α-Ga.", "Our list of phases has no other structure of this formula, so none was compared.", "r²SCAN can give a metal moments that are too large, or that the real one lacks, and can choose the wrong order."], "caution": "Some of these results are doubtful; see the notes after them.", "values": {"formation_energy_eV_per_atom": -0.194, "energy_above_hull_meV_per_atom": 33, "cohesive_energy_eV_per_atom": 3.71, "band_gap_eV": 0.0, "states_at_fermi_level_per_eV_per_atom": 0.82, "unenhanced_sommerfeld_coefficient_mJ_per_K2_per_mol_of_atoms": 1.92, "density_g_per_cm3": 5.69, "volume_Å3_per_atom": 33.82, "magnetic_order": "antiferromagnetic", "kind_of_order_is_decided_in_this_method": true, "net_moment_μB_per_formula_unit": 0.0, "dimensions_of_bonding": 3, "is_polar": false, "nearest_neighbours_Å": {"La–Ga": 3.33, "La–Mg": 3.33, "La–La": 3.75}, "neighbours": {"La1": "12 La (8 at 3.78 and 4 at 3.89 Å)", "La2": "2 Mg at 3.33 Å, 2 Ga at 3.33 Å and 9 La (1 at 3.75, 4 at 3.78 and 4 at 3.89 Å)", "Mg": "8 La at 3.33 Å [cube]", "Ga": "8 La at 3.33 Å [cube]"}, "shortest_distances_of_other_pairs_Å": {"Mg–Ga": 3.89}, "lowest_mixture_of_other_formulas": [{"formula": "La3Ga", "space_group": "P2_1/c", "share_of_atoms": 0.5, "formation_energy_eV_per_atom": -0.38, "structure_is_from": "our own calculations"}, {"formula": "La4Mg", "space_group": "I4/mmm", "share_of_atoms": 0.417, "formation_energy_eV_per_atom": -0.065, "structure_is_from": "the Materials Project"}, {"formula": "LaMg", "space_group": "Pm-3m", "share_of_atoms": 0.083, "formation_energy_eV_per_atom": -0.125, "structure_is_from": "the Materials Project"}], "energy_above_that_mixture_meV_per_atom": 33}, "structure": {"cell": {"a": 5.506, "c": 17.849}, "sites": [["La", "4e", 0, 0, 0.2503], ["La", "8g", 0, 0.5, 0.105], ["Mg", "2a", 0, 0, 0], ["Ga", "2b", 0, 0, 0.5]], "relaxed_in": "r²SCAN", "before_relaxation": {"source": "a calculated one from the Alexandria database", "space_group": "I4/mmm", "cell": {"a": 5.377, "c": 18.069}, "sites": [["La", "4e", 0, 0, 0.2512], ["La", "8g", 0, 0.5, 0.108], ["Mg", "2a", 0, 0, 0], ["Ga", "2b", 0, 0, 0.5]]}}, "notes_on_the_results": {"notes": ["Started from a learned potential's guess instead, DFT relaxes the crystal into another form, which isn't clearly lower."]}, "run_times": {"relaxation_and_ground_state": ["The learned potential PET-MAD, first guess at the structure, which DFT may not use (8 atoms): 10 s on 4 vCPUs (Intel Xeon).", "r²SCAN single point, 23 runs: from 9 s (8 atoms, 144 k-points, light settings) to 47 s (8 atoms, 147 k-points, spin-polarised, light settings) on 4 vCPUs, summing to 9.6 min.", "r²SCAN single point (16 atoms, 243 k-points, spin-polarised): 27 s on 16 vCPUs (AMD EPYC).", "r²SCAN relaxation, 3 runs (8 atoms): from 14 s (75 k-points, 3 steps) to 25 s (147 k-points, 5 steps) on 4 vCPUs (AMD EPYC), summing to 61 s.", "r²SCAN relaxation (16 atoms, 100 k-points, spin-polarised, 6 steps): 35 s on 16 vCPUs (AMD EPYC).", "r²SCAN single point with band energies (16 atoms, 243 k-points, bands at 66 k-points, spin-polarised): 65 s on 16 vCPUs (AMD EPYC).", "Together these used 77 vCPU-minutes."]}}